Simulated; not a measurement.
{"formula": "Tl2PbNpS4", "space_group": "P2/m", "property": "Bader charges", "method": {"name": "r²SCAN+rVV10, with Bader's analysis of the density", "program": "our DFT code", "known_error": "In our tests on over 100 crystals, our DFT code's and VASP's mean charges of an element differed by 0.01 e in the median, and by about 0.3 e at most, in perchlorates, where our DFT code's match a calculation with all the electrons."}, "notes": ["Sites are numbered by element in the order of the structure's list, and are given only where an element's atoms differ by 0.05 e or more.", "A Bader charge is not an oxidation state: in a salt it's usually smaller, and in an alloy it also counts how the atoms share the space.", "Our own script averages the atoms' charges, and gives any maximum of the density on a bond between two like atoms of a non-metal or metalloid to those atoms.", "The values leave out spin–orbit coupling.", "The remaining notes are on the crystal's structure and ground state.", "A partly filled 5f shell has several states in r²SCAN, and a calculation can end in one that is up to 0.1 eV per atom above the lowest, with another gap and another ranking of the magnetic orders.", "The ground state's moments on neptunium are the spins alone, without the orbital moments that spin–orbit coupling brings. The real moments on neptunium, and their order, may be quite different, or they may vanish.", "r²SCAN puts the filled 5f levels of neptunium too high and the empty ones too low, so the real gap may be much wider than r²SCAN's.", "r²SCAN+rVV10 can choose the wrong magnetic order, or give one to a crystal that really has none."], "values": {"mean_charges_e": {"Tl": 0.61, "Pb": 1.05, "Np": 2.01, "S": -1.07}, "charges_of_unlike_sites_e": {"Tl1": 0.63, "Tl2": 0.58, "S1": -1.04, "S2": -1.1}, "mean_basin_volumes_Å3": {"Tl": 30.4, "Pb": 24.1, "Np": 19.6, "S": 28.2}}, "structure": {"cell": {"a": 7.217, "b": 4.11, "c": 7.683, "beta": 107.52}, "sites": [["Tl", "1a", 0, 0, 0], ["Tl", "1e", 0.5, 0.5, 0], ["Pb", "1f", 0, 0.5, 0.5], ["Np", "1g", 0.5, 0, 0.5], ["S", "2m", 0.2649, 0, 0.7081], ["S", "2n", 0.2851, 0.5, 0.297]], "relaxed_in": "r²SCAN+rVV10", "starting_structure": "a calculated one from the Alexandria database"}, "ground_state": {"method": "r²SCAN+rVV10", "program": "our DFT code", "energy_above_hull_meV_per_atom": 9, "magnetic_order": "antiferromagnetic"}, "run_times": {"this_property": ["Our DFT code, r²SCAN+rVV10 single point with Bader charges (16 atoms, 100 k-points, spin-polarised): 2.0 min on 16 vCPUs (Intel Xeon)."]}}